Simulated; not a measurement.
{"material": "amorphous SiO₂/largely crystalline HfO₂ with an oxide layer of 75% Pa and 25% Ga", "family": "dipole layers between amorphous silica and largely crystalline hafnia", "design": {"dopant": "Pa", "codopant": "Ga", "share": 25}, "added_cations_1e14_per_cm2": {"Ga": 1.81, "Pa": 5.44}, "method": "Learned potentials made this structure. NEP89 quenched the two films, and PET-MAD relaxed them, and then, with every mass set to 25 u, melted the middle of the stack at 5000 K, held it at 3200 K for 4.5 ps, cooled it to 1400 K in 9 ps and then to 100 K, and relaxed it. r²SCAN at 500 eV (PAW, Γ point, dipole correction) then relaxed it for up to 12 steps, towards 0.12 eV/Å. Atoms tagged 0 stayed where the potentials put them, and those tagged 2 moved as one body. The undoped stacks' and crystalline oxides' values were calculated beforehand in the DFT code, with the same PAW files. A threshold shift is the vacuum step of a blank, which is the same stack with a layer of HfO₂, less this stack's.", "check_against_measurements": "This method missed its check: for six elements, differences between mean shifts were 0.32 V off, where 0.25 was allowed and predicting no change gives 0.44. That supports a large change's direction, and not its size. The other quantities are unchecked. No measured shift was compared for Ga. No measured shift was compared for Pa.", "limits": "There is no silicon channel, gate metal or fixed charge, and the layer was put at the interface by hand. The potentials have no explicit long-range electrostatics. PET-MAD's energies favour large dipoles more than r²SCAN's do, so it probably exaggerates differences between layers. The slab's free faces can set its gap. The melt's height is fixed by an assumed volume for each oxide, which the added thickness mostly repeats.", "note": "This is one small glass. Its step scatters from glass to glass by 0.6 to 1.2 V, depending on the layer, so only the mean of many is a prediction. A state's shares are as the DFT code divides it among the atoms, and another division would give other shares.", "zero_of_the_shifts": "The blank only adds HfO₂ to HfO₂, which should shift nothing, yet its vacuum step lies 0.26 ± 0.05 V from that of the stack with no layer, for an unknown cause. So the zero of these shifts is unsure by about that much, and those from the blank were mostly more negative than the measured ones. This layer's mean shift is negative from the blank and positive from the stack with no layer, so the calculation doesn't show which way it moves a threshold.", "threshold_shift_of_all_cells_V": {"mean": -0.136, "standard_error": 0.065, "cells": 128, "mean_from_the_stack_with_no_layer": 0.129}, "r2SCAN": {"vacuum_step_hafnia_less_silica_eV": -1.696, "slab_gap_eV": 2.827, "highest_filled_state_shares": {"O": 0.92, "Si": 0.0, "Hf": 0.02, "Pa": 0.05, "Ga": 0.0}, "lowest_empty_state_shares": {"O": 0.11, "Si": 0.0, "Hf": 0.0, "Pa": 0.89, "Ga": 0.0}, "threshold_shift_V": 0.4, "largest_force_left_eV_per_angstrom": 0.075, "dopants": {"Ga": {"effective_coordination_number": 3.93, "oxygen_bond_angstrom": 1.847, "share_of_its_oxygens_on_Si": 0.38, "share_of_its_oxygens_on_Hf": 0.12}, "Pa": {"effective_coordination_number": 5.56, "oxygen_bond_angstrom": 2.195, "share_of_its_oxygens_on_Si": 0.28, "share_of_its_oxygens_on_Hf": 0.55}}, "Si_O_Si_bridges": 43, "oxygens_on_one_Si": 10, "O_O_bonds": 0}, "structure_from_the_learned_potentials": {"cell_angstrom": [10.5, 10.5, 29.0], "elements": "O O Si O O O O Si O O O Si O O O Si O Si Si O O O O O O O Si O Si Si O O O Si O O Si O Si O Si O O O O Si O O Si O Si O O O O Si O O Si O O Si Si O O Si Si O Si Si O O O O Hf O O O O O O O O O Hf Hf O Hf Hf O O Hf O Hf O O O Hf O Hf Hf O O O O O O Hf Hf O O O Hf Hf O O Hf O Hf O O Hf O O O Hf O O O O Hf Hf O Hf O O O Hf O O O O Hf Hf O O O Pa Pa O Pa O O O O O O O Pa O O O O Ga O Ga Pa Pa O O", "tags": "10001001100001100100101100100110101011111001100111110011100001001111001122121112221222121112211211212121222122111212121122221221111222112111212111111111111111111111111111", "positions_angstrom": [[6.331, 9.092, 9.663], [10.329, 9.98, 5.248], [3.38, 1.358, 5.951], [6.757, 5.049, 8.145], [0.864, 9.241, 9.586], [6.169, 8.656, 5.447], [4.841, 9.188, 7.63], [2.239, 9.145, 10.422], [4.07, 7.249, 12.523], [3.032, 5.545, 5.022], [8.821, 7.913, 5.324], [7.364, 7.682, 5.991], [7.902, 3.769, 6.176], [8.319, 7.734, 10.338], [3.312, 1.946, 10.211], [0.332, 0.782, 6.066], [10.494, 8.426, 7.356], [4.253, 2.071, 8.921], [10.331, 9.633, 8.445], [9.469, 2.91, 8.172], [9.686, 3.938, 10.686], [4.723, 3.605, 8.772], [4.61, 6.148, 9.836], [5.42, 0.942, 9.111], [10.488, 4.592, 6.468], [1.016, 7.548, 5.057], [10.449, 3.271, 9.448], [3.54, 8.05, 5.685], [9.413, 3.357, 6.611], [3.587, 6.487, 11.166], [10.349, 3.981, 13.367], [0.295, 0.471, 7.67], [0.728, 1.972, 10.063], [10.304, 8.426, 5.726], [9.392, 6.975, 19.463], [1.853, 0.997, 5.63], [6.963, 9.634, 13.983], [9.495, 4.473, 17.403], [1.976, 1.527, 11.034], [5.483, 2.161, 14.014], [9.206, 3.727, 12.202], [9.912, 2.078, 5.744], [6.963, 6.157, 5.687], [6.268, 4.423, 10.753], [0.931, 4.476, 8.927], [3.625, 4.202, 5.789], [1.872, 6.428, 7.188], [1.986, 10.431, 11.431], [7.716, 8.547, 9.049], [3.672, 9.558, 9.806], [5.577, 4.87, 9.35], [8.136, 4.894, 12.513], [3.558, 1.579, 7.558], [3.666, 2.724, 5.099], [3.184, 4.968, 11.639], [5.052, 9.856, 9.064], [2.051, 2.382, 12.392], [4.324, 0.111, 5.484], [2.386, 6.914, 5.704], [5.187, 4.408, 6.156], [7.48, 7.823, 7.59], [7.812, 7.802, 11.888], [4.714, 9.126, 6.028], [2.556, 3.998, 7.012], [7.186, 9.218, 12.435], [8.967, 7.404, 14.571], [6.602, 5.178, 12.157], [8.415, 2.335, 12.332], [6.7, 4.818, 6.533], [1.29, 4.928, 7.424], [10.409, 7.43, 15.271], [8.781, 9.76, 8.86], [6.374, 5.734, 23.913], [1.124, 8.488, 22.152], [1.57, 1.484, 16.247], [1.116, 5.76, 21.961], [1.538, 4.364, 19.057], [6.407, 2.783, 16.821], [8.122, 3.263, 19.281], [4.628, 8.49, 22.141], [4.627, 0.515, 21.956], [6.375, 0.484, 23.908], [6.782, 5.131, 17.94], [2.872, 5.736, 23.907], [9.877, 9.608, 22.45], [8.123, 1.771, 23.545], [2.845, 6.606, 20.123], [8.123, 7.02, 23.543], [0.975, 0.132, 19.697], [4.506, 1.707, 18.307], [6.614, 0.102, 16.868], [4.624, 1.773, 23.539], [4.623, 3.239, 22.15], [4.776, 0.314, 19.751], [6.229, 4.605, 20.395], [9.874, 8.173, 23.977], [4.596, 9.253, 18.55], [8.216, 1.264, 20.052], [6.372, 8.175, 23.965], [4.782, 6.171, 19.755], [4.624, 7.025, 23.534], [7.943, 3.531, 14.949], [6.372, 2.925, 23.974], [6.728, 9.868, 20.159], [1.12, 3.236, 22.15], [9.871, 5.731, 23.913], [8.13, 8.485, 22.152], [0.947, 6.198, 19.685], [9.87, 4.355, 22.443], [9.871, 2.923, 23.97], [5.341, 6.823, 15.19], [9.95, 4.668, 20.301], [8.044, 5.368, 19.691], [2.871, 4.356, 22.443], [9.599, 9.804, 20.254], [2.878, 8.174, 23.964], [2.854, 4.953, 17.471], [9.878, 0.482, 23.922], [1.183, 8.322, 16.636], [2.872, 10.28, 20.358], [2.872, 2.924, 23.97], [2.877, 9.607, 22.439], [8.13, 0.509, 21.965], [4.625, 5.76, 21.957], [6.702, 7.039, 19.926], [1.122, 1.771, 23.542], [2.879, 0.483, 23.907], [4.172, 4.362, 18.981], [2.92, 8.03, 15.615], [8.987, 1.216, 18.156], [5.915, 3.242, 18.762], [6.374, 4.356, 22.444], [8.121, 3.232, 22.15], [1.121, 7.022, 23.541], [1.235, 1.585, 18.258], [3.268, 0.212, 16.411], [8.122, 5.759, 21.961], [10.352, 3.161, 18.81], [7.984, 8.691, 14.922], [4.255, 6.593, 17.777], [1.12, 0.513, 21.961], [6.581, 6.775, 12.001], [6.381, 9.608, 22.439], [8.009, 8.474, 19.193], [10.153, 1.88, 20.332], [1.479, 3.697, 16.505], [7.736, 0.547, 14.305], [6.372, 4.956, 15.821], [4.968, 1.332, 16.017], [2.987, 2.261, 14.956], [3.439, 3.687, 13.369], [2.682, 5.352, 14.396], [4.39, 4.284, 16.171], [6.234, 1.813, 20.146], [9.131, 9.034, 17.556], [5.496, 9.679, 14.62], [6.847, 7.955, 17.543], [0.538, 10.201, 15.94], [8.809, 0.16, 16.374], [5.633, 4.702, 13.376], [1.41, 6.471, 17.634], [8.267, 6.066, 15.178], [2.397, 7.543, 10.702], [7.302, 2.267, 13.736], [1.248, 9.106, 18.459], [3.652, 6.932, 14.248], [10.015, 4.265, 15.446], [5.04, 8.416, 16.742], [10.138, 2.068, 15.7], [9.02, 7.45, 12.936]]}, "structure_after_r2SCAN": {"cell_angstrom": [10.5, 10.5, 29.0], "elements": "O O Si O O O O Si O O O Si O O O Si O Si Si O O O O O O O Si O Si Si O O O Si O O Si O Si O Si O O O O Si O O Si O Si O O O O Si O O Si O O Si Si O O Si Si O Si Si O O O O Hf O O O O O O O O O Hf Hf O Hf Hf O O Hf O Hf O O O Hf O Hf Hf O O O O O O Hf Hf O O O Hf Hf O O Hf O Hf O O Hf O O O Hf O O O O Hf Hf O Hf O O O Hf O O O O Hf Hf O O O Pa Pa O Pa O O O O O O O Pa O O O O Ga O Ga Pa Pa O O", "tags": "10001001100001100100101100100110101011111001100111110011100001001111001122121112221222121112211211212121222122111212121122221221111222112111212111111111111111111111111111", "positions_angstrom": [[6.348, 9.067, 9.664], [10.329, 9.98, 5.248], [3.38, 1.358, 5.951], [6.757, 5.049, 8.145], [0.887, 9.224, 9.566], [6.169, 8.656, 5.447], [4.841, 9.188, 7.63], [2.252, 9.103, 10.415], [4.106, 7.209, 12.483], [3.032, 5.545, 5.022], [8.821, 7.913, 5.324], [7.364, 7.682, 5.991], [7.902, 3.769, 6.176], [8.349, 7.616, 10.235], [3.314, 1.918, 10.191], [0.332, 0.782, 6.066], [10.494, 8.426, 7.356], [4.268, 2.062, 8.912], [10.331, 9.633, 8.445], [9.469, 2.91, 8.172], [9.691, 3.947, 10.638], [4.723, 3.605, 8.772], [4.621, 6.111, 9.837], [5.428, 0.927, 9.115], [10.488, 4.592, 6.468], [1.016, 7.548, 5.057], [10.47, 3.255, 9.425], [3.54, 8.05, 5.685], [9.413, 3.357, 6.611], [3.59, 6.426, 11.152], [10.389, 3.823, 13.281], [0.295, 0.471, 7.67], [0.727, 1.953, 10.066], [10.304, 8.426, 5.726], [9.54, 6.643, 19.241], [1.853, 0.997, 5.63], [7.028, 9.468, 13.852], [9.618, 4.208, 17.298], [1.985, 1.488, 11.01], [5.551, 2.046, 13.814], [9.234, 3.608, 12.126], [9.912, 2.078, 5.744], [6.963, 6.157, 5.687], [6.291, 4.336, 10.706], [0.959, 4.454, 8.924], [3.625, 4.202, 5.789], [1.872, 6.428, 7.188], [1.99, 10.398, 11.423], [7.728, 8.533, 9.033], [3.694, 9.524, 9.825], [5.588, 4.852, 9.334], [8.13, 4.719, 12.503], [3.558, 1.579, 7.558], [3.666, 2.724, 5.099], [3.236, 4.906, 11.678], [5.067, 9.836, 9.072], [2.101, 2.344, 12.373], [4.324, 0.111, 5.484], [2.386, 6.914, 5.704], [5.187, 4.408, 6.156], [7.48, 7.823, 7.59], [7.878, 7.656, 11.784], [4.714, 9.126, 6.028], [2.556, 3.998, 7.012], [7.298, 9.092, 12.313], [9.016, 7.18, 14.444], [6.627, 5.068, 12.107], [8.509, 2.174, 12.195], [6.7, 4.818, 6.533], [1.29, 4.928, 7.424], [10.478, 7.185, 15.096], [8.789, 9.754, 8.883], [6.524, 5.385, 23.707], [1.273, 8.139, 21.947], [1.7, 1.171, 16.062], [1.265, 5.412, 21.756], [1.678, 4.04, 18.835], [6.459, 2.536, 16.606], [8.248, 2.922, 19.091], [4.777, 8.141, 21.935], [4.776, 0.166, 21.75], [6.524, 0.135, 23.703], [6.888, 4.812, 17.775], [3.021, 5.387, 23.701], [10.026, 9.259, 22.244], [8.272, 1.422, 23.34], [3.002, 6.251, 19.868], [8.272, 6.671, 23.337], [1.108, -0.173, 19.524], [4.674, 1.357, 18.115], [6.717, -0.192, 16.706], [4.773, 1.424, 23.334], [4.772, 2.89, 21.945], [4.917, -0.028, 19.556], [6.366, 4.275, 20.192], [10.023, 7.824, 23.772], [4.758, 8.785, 18.529], [8.338, 0.934, 19.887], [6.521, 7.826, 23.759], [4.944, 5.841, 19.513], [4.773, 6.676, 23.329], [8.047, 3.334, 14.83], [6.521, 2.576, 23.768], [6.915, 9.554, 19.937], [1.269, 2.887, 21.944], [10.02, 5.382, 23.707], [8.279, 8.136, 21.947], [1.09, 5.853, 19.486], [10.018, 4.006, 22.237], [10.02, 2.574, 23.765], [5.436, 6.632, 15.037], [10.095, 4.325, 20.106], [8.195, 5.036, 19.485], [3.02, 4.007, 22.237], [9.74, 9.466, 20.06], [3.027, 7.826, 23.758], [2.973, 4.664, 17.235], [10.027, 0.134, 23.716], [1.219, 8.038, 16.5], [3.013, 9.987, 20.149], [3.021, 2.575, 23.764], [3.026, 9.259, 22.233], [8.279, 0.16, 21.759], [4.774, 5.411, 21.752], [6.878, 6.71, 19.718], [1.272, 1.423, 23.336], [3.028, 0.135, 23.701], [4.318, 4.036, 18.727], [3.004, 7.843, 15.554], [9.127, 0.871, 17.998], [6.053, 2.895, 18.585], [6.523, 4.008, 22.239], [8.27, 2.883, 21.944], [1.27, 6.673, 23.336], [1.37, 1.27, 18.068], [3.436, -0.064, 16.308], [8.271, 5.41, 21.755], [10.479, 2.818, 18.629], [8.07, 8.516, 14.768], [4.432, 6.234, 17.508], [1.269, 0.164, 21.755], [6.626, 6.661, 11.942], [6.53, 9.259, 22.234], [8.172, 8.144, 18.974], [10.288, 1.555, 20.158], [1.584, 3.393, 16.272], [7.751, 0.399, 14.211], [6.428, 4.747, 15.698], [5.081, 1.067, 15.784], [3.148, 1.928, 14.81], [3.519, 3.559, 13.371], [2.744, 5.216, 14.398], [4.462, 3.962, 15.863], [6.363, 1.481, 19.989], [9.289, 8.733, 17.299], [5.55, 9.496, 14.463], [6.969, 7.628, 17.327], [0.655, 9.933, 15.76], [8.934, -0.085, 16.201], [5.656, 4.592, 13.32], [1.519, 6.154, 17.419], [8.327, 5.857, 15.09], [2.402, 7.496, 10.696], [7.372, 2.11, 13.577], [1.354, 8.78, 18.322], [3.713, 6.793, 14.179], [10.101, 4.024, 15.345], [5.169, 8.175, 16.628], [10.211, 1.806, 15.609], [9.077, 7.24, 12.812]]}, "run_times": ["melt and quench of 2 cells with the learned potential PET-MAD, 64 runs (170 atoms): 2,707 to 6,638 s each on 4 vCPUs (AMD EPYC, Intel Xeon).", "r²SCAN relaxation, 128 runs (170 atoms): 291 to 1,567 s each on 16 vCPUs (AMD EPYC, Intel Xeon).", "HSE06 single point, 4 runs (170 atoms): 476 to 1,054 s each on 16 vCPUs (AMD EPYC, Intel Xeon)."]}